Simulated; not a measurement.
{"formula": "LaRhPtGa2", "space_group": "P4/nmm", "property": "Bader charges", "method": {"name": "r²SCAN, with Bader's analysis of the density", "program": "our DFT code", "known_error": "In our tests on over 100 crystals, our DFT code's and VASP's mean charges of an element differed by 0.01 e in the median, and by about 0.3 e at most, in perchlorates, where our DFT code's match a calculation with all the electrons."}, "notes": ["Sites are numbered by element in the order of the structure's list, and are given only where an element's atoms differ by 0.05 e or more.", "A Bader charge is not an oxidation state: in a salt it's usually smaller, and in an alloy it also counts how the atoms share the space.", "Our own script averages the atoms' charges, and gives any maximum of the density on a bond between two like atoms of a non-metal or metalloid to those atoms.", "Electrons between the atoms, as in an electride, count as an atom's unless the density has a maximum there.", "The values leave out spin–orbit coupling."], "structure": {"origin_choice": 2, "cell": {"a": 4.368, "c": 10.03}, "sites": [["La", "2c", 0.25, 0.25, 0.2421], ["Rh", "2a", 0.75, 0.25, 0], ["Pt", "2c", 0.25, 0.25, 0.6316], ["Ga", "2b", 0.75, 0.25, 0.5], ["Ga", "2c", 0.25, 0.25, 0.8817]], "relaxed_in": "r²SCAN", "starting_structure": "a calculated one from the Open Quantum Materials Database"}, "values": {"mean_charges_e": {"La": 1.66, "Rh": -0.85, "Pt": -1.52, "Ga": 0.36}, "charges_of_unlike_sites_e": {"Ga1": 0.43, "Ga2": 0.28}, "mean_basin_volumes_Å3": {"La": 21.1, "Rh": 20.3, "Pt": 25.7, "Ga": 14.3}}, "ground_state": {"method": "r²SCAN", "program": "our DFT code", "energy_above_hull_meV_per_atom": 0, "magnetic_order": "none"}, "run_times": {"this_property": ["Our DFT code, r²SCAN single point with Bader charges (10 atoms, 486 k-points): 40 s on 4 vCPUs (AMD EPYC)."]}}